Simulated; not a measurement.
{"material": "amorphous SiO₂/largely crystalline HfO₂ with an oxide layer of 50% Ca and 50% Ce, at 10.9×10¹⁴ cations/cm²", "family": "thinner and thicker dipole layers between amorphous silica and largely crystalline hafnia", "design": {"dopant": "Ca", "codopant": "Ce", "share": 50, "cations": 12}, "added_cations_1e14_per_cm2": {"Ca": 5.44, "Ce": 5.44}, "method": "Learned potentials made this structure. NEP89 quenched the two films, and PET-MAD relaxed them, and then, with every mass set to 25 u, melted the middle of the stack at 5000 K, held it at 3200 K for 4.5 ps, cooled it to 1400 K in 9 ps and then to 100 K, and relaxed it. r²SCAN at 500 eV (PAW, Γ point, dipole correction) then relaxed it for up to 12 steps, towards 0.12 eV/Å. Atoms tagged 0 stayed where the potentials put them, and those tagged 2 moved as one body. The undoped stacks' and crystalline oxides' values were calculated beforehand in the DFT code, with the same PAW files. A threshold shift is the vacuum step of a blank, which is the same stack with a layer of HfO₂, less this stack's. The blank's layer has as many cations as this one. What HSE06 adds to the blank is taken from a blank with eight. No cell was tested for whether bonds still join the silica to the hafnia.", "check_against_measurements": "At this dose the method failed its check. With La, Al and Y, mean shifts from the blank were 0.37 V off, where predicting no shift gives 0.29, though the three came out in the measured order. From the stack with no layer, which wasn't the check's zero, they were 0.20 V off. The measured values were interpolated or scaled from other doses, and the other elements and quantities are unchecked at this one. No measured shift was compared for Ca. No measured shift was compared for Ce.", "limits": "There is no silicon channel, gate metal or fixed charge, and the layer was put at the interface by hand. The potentials have no explicit long-range electrostatics. PET-MAD's energies favour large dipoles more than r²SCAN's do, so it probably exaggerates differences between layers. The slab's free faces can set its gap. The melt's height is fixed by an assumed volume for each oxide, which the added thickness mostly repeats.", "note": "This is one small glass. Its step scatters from glass to glass by 0.6 to 1.2 V, depending on the layer, so only the mean of many is a prediction. A state's shares are as the DFT code divides it among the atoms, and another division would give other shares.", "zero_of_the_shifts": "The blank only adds HfO₂ to HfO₂, which should shift nothing, yet its vacuum step lies 0.41 ± 0.05 V from that of the stack with no layer, for an unknown cause. So the zero of these shifts is unsure by about that much, and those from the blank were mostly more negative than the measured ones.", "threshold_shift_of_all_cells_V": {"mean": -0.842, "standard_error": 0.06, "cells": 122, "mean_from_the_stack_with_no_layer": -0.416}, "r2SCAN": {"vacuum_step_hafnia_less_silica_eV": -0.499, "slab_gap_eV": 1.307, "highest_filled_state_shares": {"O": 0.95, "Si": 0.0, "Hf": 0.04, "Ce": 0.0, "Ca": 0.0}, "lowest_empty_state_shares": {"O": 0.04, "Si": 0.0, "Hf": 0.0, "Ce": 0.96, "Ca": 0.0}, "threshold_shift_V": -1.277, "largest_force_left_eV_per_angstrom": 1.376, "dopants": {"Ca": {"effective_coordination_number": 4.56, "oxygen_bond_angstrom": 2.333, "share_of_its_oxygens_on_Si": 0.56, "share_of_its_oxygens_on_Hf": 0.52}, "Ce": {"effective_coordination_number": 5.14, "oxygen_bond_angstrom": 2.237, "share_of_its_oxygens_on_Si": 0.46, "share_of_its_oxygens_on_Hf": 0.43}}, "Si_O_Si_bridges": 38, "oxygens_on_one_Si": 20, "O_O_bonds": 0}, "structure_from_the_learned_potentials": {"cell_angstrom": [10.5, 10.5, 30.0], "elements": "O Si O Si O O O O O O Si O Si O O O O Si O Si O O O Si O O Si O O O O Si Si Si O O Si O Si O O O O O O O Si Si Si O Si O Si Si O Si O O O O Si O Si Si O O O O O O Si O O Hf O O O O O O O Hf O O Hf O O Hf Hf Hf Hf O O O O O Hf O O O O O Hf O Hf Hf Hf O Hf O Hf Hf O O O Hf O Hf Hf O O O O Hf O O O O O O Hf O O Hf O O Hf O O Hf Hf O O O O O Ce O Ca O O O Ca O Ce O Ca Ca O Ce O O O Ce Ca Ce Ce O O O O O Ca O", "tags": "100011000101101101011011100110011111000111001110001001111000010000000100112112122211122211122211212112212121122112112112212212222112221121122211111111111111111111111111111111", "positions_angstrom": [[4.719, 4.367, 13.609], [8.499, 0.38, 6.239], [6.005, 5.307, 7.831], [9.253, 5.872, 6.774], [3.016, 3.684, 11.584], [6.703, 3.521, 9.859], [2.183, 1.842, 8.019], [8.112, 10.235, 7.682], [0.698, 2.908, 6.099], [6.576, 8.63, 8.604], [9.8, 2.844, 6.946], [7.139, 6.648, 9.986], [1.054, 2.289, 9.087], [5.594, 0.103, 7.212], [1.5, 3.826, 9.459], [10.459, 1.86, 12.804], [1.512, 9.627, 7.688], [4.965, 0.888, 13.821], [10.091, 1.973, 8.283], [7.944, 7.644, 9.032], [4.239, 4.366, 9.327], [7.318, 10.379, 5.227], [6.939, 0.307, 9.949], [2.82, 4.492, 10.204], [9.832, 8.089, 19.099], [7.854, 5.862, 5.941], [1.434, 7.113, 5.924], [6.222, 0.108, 13.134], [3.039, 8.491, 9.57], [1.994, 0.681, 5.659], [9.397, 4.352, 7.312], [8.266, 9.942, 10.645], [0.271, 0.766, 11.618], [3.675, 3.308, 13.015], [0.977, 9.997, 12.237], [5.559, 1.606, 15.124], [5.011, 2.874, 6.024], [5.503, 6.865, 5.723], [4.252, 7.87, 5.731], [8.893, 8.778, 9.738], [7.895, 9.208, 12.012], [1.134, 1.424, 10.424], [9.069, 6.907, 8.037], [4.816, 9.271, 5.015], [2.745, 6.063, 10.448], [8.749, 0.301, 14.051], [3.358, 2.994, 17.213], [2.5, 8.381, 8.08], [2.096, 2.129, 6.415], [8.59, 2.023, 6.216], [7.562, 9.761, 13.497], [5.71, 4.23, 5.443], [5.738, 3.947, 8.707], [2.214, 7.596, 15.036], [2.728, 1.667, 16.53], [9.266, 1.892, 13.945], [7.953, 1.945, 16.717], [1.685, 7.072, 7.544], [0.053, 6.23, 5.806], [9.991, 10.393, 5.933], [1.025, 9.971, 6.158], [4.772, 7.574, 11.73], [6.66, 10.376, 8.394], [6.28, 5.552, 6.23], [3.852, 8.416, 7.198], [5.303, 1.534, 5.142], [3.381, 3.003, 5.99], [5.571, 2.79, 7.568], [1.128, 8.597, 5.33], [2.504, 6.966, 13.594], [5.718, 0.02, 5.589], [2.946, 6.941, 5.239], [2.484, 2.796, 13.997], [6.343, 6.803, 20.909], [6.385, 9.236, 23.165], [9.654, 2.828, 19.232], [8.178, 2.653, 21.247], [6.382, 3.989, 23.166], [0.635, 3.437, 17.409], [8.135, 3.663, 24.977], [8.134, 8.914, 24.978], [4.632, 5.103, 23.46], [9.828, 0.421, 19.089], [1.111, 0.212, 21.304], [9.908, 1.478, 20.858], [9.883, 9.237, 23.161], [1.141, 1.22, 24.925], [8.133, 10.352, 23.451], [3.117, 6.417, 17.411], [2.885, 1.47, 20.818], [8.192, 4.13, 19.801], [9.886, 1.262, 22.97], [4.635, 1.22, 24.924], [2.881, 3.99, 23.167], [8.142, 0.156, 21.276], [1.422, 6.58, 16.075], [4.635, 10.351, 23.452], [1.191, 2.654, 20.729], [1.132, 3.661, 24.985], [7.802, 9.36, 17.22], [4.603, 2.615, 20.871], [6.384, 6.513, 22.975], [2.883, 7.767, 24.556], [2.24, 5.662, 19.083], [2.883, 2.514, 24.552], [4.962, 4.085, 19.365], [9.884, 2.516, 24.553], [4.54, 7.893, 21.187], [2.77, 6.712, 20.811], [1.129, 8.914, 24.979], [1.134, 5.101, 23.459], [9.826, 1.854, 17.333], [10.187, 2.355, 15.204], [2.886, 1.267, 22.964], [3.109, 0.185, 19.314], [0.966, 4.09, 19.315], [4.629, 3.661, 24.98], [9.961, 6.809, 20.817], [4.582, 9.311, 19.762], [9.887, 3.986, 23.166], [8.127, 1.224, 24.922], [1.142, 5.342, 21.326], [1.14, 6.473, 24.928], [1.132, 10.353, 23.451], [9.84, 5.37, 19.387], [2.888, 6.517, 22.972], [2.882, 9.241, 23.17], [9.883, 6.512, 22.975], [8.136, 6.472, 24.93], [1.196, 7.89, 20.949], [6.395, 1.523, 20.886], [6.382, 1.263, 22.966], [4.635, 8.91, 24.978], [6.385, 7.764, 24.556], [3.007, 3.136, 18.858], [8.169, 5.365, 21.406], [9.884, 7.769, 24.554], [4.648, 0.105, 21.383], [3.191, 7.979, 18.901], [6.382, 2.515, 24.55], [8.136, 5.102, 23.457], [4.634, 6.47, 24.934], [4.838, 5.663, 17.917], [6.154, 0.187, 19.308], [9.248, 0.661, 10.96], [6.582, 2.916, 19.371], [4.923, 7.024, 9.895], [0.145, 0.152, 16.569], [4.834, 6.593, 13.876], [4.994, 2.939, 17.36], [2.983, 4.432, 16.534], [4.596, 5.33, 21.062], [6.806, 2.36, 11.641], [7.698, 4.535, 17.294], [8.165, 9.346, 19.41], [3.686, 7.654, 15.821], [6.179, 0.7, 17.104], [1.189, 9.436, 19.271], [8.119, 7.834, 21.048], [1.755, 0.72, 14.834], [7.53, 8.597, 14.554], [1.328, 8.959, 14.99], [6.668, 5.472, 19.44], [6.962, 6.528, 17.276], [2.248, 8.119, 11.696], [6.667, 3.584, 15.625], [9.446, 8.777, 15.944], [6.31, 5.695, 15.435], [8.928, 6.917, 16.408], [4.656, 1.986, 12.629], [3.678, 10.481, 14.116], [6.192, 8.049, 19.191], [1.112, 4.327, 15.369], [8.004, 2.831, 13.621]]}, "structure_after_r2SCAN": {"cell_angstrom": [10.5, 10.5, 30.0], "elements": "O Si O Si O O O O O O Si O Si O O O O Si O Si O O O Si O O Si O O O O Si Si Si O O Si O Si O O O O O O O Si Si Si O Si O Si Si O Si O O O O Si O Si Si O O O O O O Si O O Hf O O O O O O O Hf O O Hf O O Hf Hf Hf Hf O O O O O Hf O O O O O Hf O Hf Hf Hf O Hf O Hf Hf O O O Hf O Hf Hf O O O O Hf O O O O O O Hf O O Hf O O Hf O O Hf Hf O O O O O Ce O Ca O O O Ca O Ce O Ca Ca O Ce O O O Ce Ca Ce Ce O O O O O Ca O", "tags": "100011000101101101011011100110011111000111001110001001111000010000000100112112122211122211122211212112212121122112112112212212222112221121122211111111111111111111111111111111", "positions_angstrom": [[4.825, 3.825, 13.309], [8.499, 0.38, 6.239], [6.005, 5.307, 7.831], [9.253, 5.872, 6.774], [3.184, 3.288, 11.378], [6.651, 3.577, 9.915], [2.183, 1.842, 8.019], [8.112, 10.235, 7.682], [0.698, 2.908, 6.099], [6.561, 8.618, 8.583], [9.8, 2.844, 6.946], [7.076, 6.638, 9.979], [1.046, 2.283, 9.089], [5.594, 0.103, 7.212], [1.482, 3.83, 9.446], [10.099, 2.148, 12.628], [1.512, 9.627, 7.688], [4.74, 0.41, 13.944], [10.091, 1.973, 8.283], [7.907, 7.633, 9.027], [4.21, 4.38, 9.23], [7.318, 10.379, 5.227], [6.906, 0.319, 9.929], [2.852, 4.371, 10.197], [9.485, 7.836, 18.994], [7.854, 5.862, 5.941], [1.434, 7.113, 5.924], [5.969, -0.621, 13.644], [2.969, 8.387, 9.607], [1.994, 0.681, 5.659], [9.397, 4.352, 7.312], [8.204, 9.944, 10.634], [0.17, 0.945, 11.666], [3.59, 2.817, 12.876], [0.93, 10.306, 12.5], [5.22, 1.366, 15.15], [5.011, 2.874, 6.024], [5.503, 6.865, 5.723], [4.252, 7.87, 5.731], [8.837, 8.744, 9.76], [7.706, 9.206, 11.951], [1.116, 1.455, 10.452], [9.069, 6.907, 8.037], [4.816, 9.271, 5.015], [2.815, 5.899, 10.67], [8.542, 0.378, 13.811], [3.031, 2.865, 17.142], [2.5, 8.381, 8.08], [2.096, 2.129, 6.415], [8.59, 2.023, 6.216], [7.595, 9.54, 13.542], [5.71, 4.23, 5.443], [5.738, 3.947, 8.707], [1.849, 7.334, 14.976], [2.35, 1.593, 16.409], [9.032, 1.923, 13.874], [7.703, 1.664, 16.682], [1.685, 7.072, 7.544], [0.053, 6.23, 5.806], [9.991, 10.393, 5.933], [1.025, 9.971, 6.158], [4.635, 7.466, 11.871], [6.66, 10.376, 8.394], [6.28, 5.552, 6.23], [3.852, 8.416, 7.198], [5.303, 1.534, 5.142], [3.381, 3.003, 5.99], [5.571, 2.79, 7.568], [1.128, 8.597, 5.33], [2.152, 6.697, 13.531], [5.718, 0.02, 5.589], [2.946, 6.941, 5.239], [2.325, 2.538, 13.817], [5.945, 6.547, 20.922], [5.988, 8.978, 23.174], [9.288, 2.582, 19.206], [7.805, 2.392, 21.245], [5.986, 3.731, 23.176], [0.262, 3.262, 17.368], [7.738, 3.405, 24.986], [7.738, 8.657, 24.987], [4.236, 4.846, 23.469], [9.453, 0.174, 19.071], [0.711, -0.042, 21.315], [9.527, 1.229, 20.856], [9.487, 8.98, 23.171], [0.744, 0.963, 24.934], [7.736, 10.094, 23.461], [2.719, 6.223, 17.434], [2.489, 1.198, 20.87], [7.801, 3.86, 19.806], [9.49, 1.005, 22.98], [4.238, 0.963, 24.933], [2.484, 3.732, 23.176], [7.749, -0.101, 21.27], [0.957, 6.42, 16.03], [4.238, 10.093, 23.462], [0.834, 2.389, 20.674], [0.735, 3.403, 24.994], [7.45, 8.947, 17.216], [4.186, 2.353, 20.844], [5.987, 6.256, 22.984], [2.486, 7.509, 24.566], [1.726, 5.526, 19.041], [2.486, 2.256, 24.561], [4.574, 3.826, 19.384], [9.487, 2.259, 24.562], [4.122, 7.64, 21.175], [2.361, 6.448, 20.836], [0.733, 8.656, 24.988], [0.737, 4.844, 23.468], [9.546, 1.6, 17.314], [9.993, 2.133, 15.171], [2.49, 1.009, 22.974], [2.729, -0.03, 19.335], [0.572, 3.86, 19.289], [4.233, 3.403, 24.99], [9.572, 6.547, 20.812], [4.197, 9.071, 19.763], [9.49, 3.728, 23.175], [7.73, 0.966, 24.931], [0.765, 5.078, 21.323], [0.743, 6.216, 24.938], [0.736, 10.096, 23.461], [9.427, 5.117, 19.401], [2.492, 6.259, 22.982], [2.486, 8.984, 23.179], [9.487, 6.255, 22.984], [7.739, 6.215, 24.939], [0.803, 7.637, 20.955], [6.007, 1.257, 20.893], [5.985, 1.006, 22.975], [4.238, 8.653, 24.987], [5.988, 7.507, 24.566], [2.628, 3.051, 18.751], [7.765, 5.101, 21.41], [9.487, 7.511, 24.563], [4.274, -0.153, 21.388], [2.817, 7.801, 18.824], [5.985, 2.258, 24.559], [7.739, 4.845, 23.466], [4.237, 6.213, 24.943], [4.386, 5.453, 18.006], [5.775, -0.067, 19.298], [9.305, 0.543, 10.892], [6.192, 2.639, 19.381], [4.869, 6.964, 10.018], [-0.09, -0.127, 16.582], [4.397, 6.111, 13.852], [4.653, 2.739, 17.327], [2.685, 4.279, 16.381], [4.19, 5.075, 21.065], [6.358, 2.908, 11.97], [7.229, 4.239, 17.343], [7.78, 9.096, 19.409], [3.304, 7.341, 15.761], [5.935, 0.448, 17.112], [0.82, 9.212, 19.314], [7.75, 7.565, 21.012], [1.441, 0.432, 14.818], [8.105, 8.331, 14.479], [0.991, 8.701, 14.878], [6.275, 5.215, 19.454], [6.552, 6.298, 17.333], [2.248, 8.207, 11.851], [6.314, 3.351, 15.668], [9.391, 8.246, 16.287], [5.808, 5.463, 15.479], [8.528, 6.437, 16.536], [4.486, 1.396, 12.616], [3.376, 10.102, 14.222], [5.799, 7.793, 19.216], [0.786, 4.085, 15.305], [7.768, 2.937, 13.778]]}, "run_times": ["melt and quench of 2 cells with the learned potential PET-MAD, 64 runs (174 atoms): 2,897 to 6,172 s each on 4 vCPUs (AMD EPYC, Intel Xeon).", "r²SCAN relaxation, 128 runs (174 atoms): 492 to 6,508 s each on 16 vCPUs (AMD EPYC, Intel Xeon).", "HSE06 single point, 3 runs (174 atoms): 1,021 to 1,399 s each on 16 vCPUs (Intel Xeon)."]}